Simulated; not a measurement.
{"formula": "YMg30MnO32", "space_group": "P4/mmm", "property": "relaxed structure and formation energy", "method": {"name": "r²SCAN+U (U = 1.7 eV on Mn)", "program": "dft", "known_error": "On oxides and halides with a U in our tests, it missed measured formation enthalpies by 0.03 eV per atom and volumes by 1% on average. Its competing phases and elements may have used any of our builds. Put on one zero, their energies agreed within 0.13 meV per atom in nine of ten, but about one magnetic run in fifty ended in another state."}, "notes": ["A learned potential took the relaxation's first steps, and DFT finished it. No distortion of lower symmetry was looked for, except any that an order of spins or orbitals brings, so the crystal may be unstable against one.", "The hull is built from a list of measured and predicted phases of these elements, in the same method. Most of those were relaxed by a learned potential and then loosely by DFT, which in a few left the potential's cell as it was.", "The energies of the metals with a U, and of O₂, F₂ and Cl₂, each have a shift that is fitted to measured formation enthalpies.", "The states at the Fermi level are averaged over about 0.1 eV.", "A label such as Mg1 counts that element's sites, in the structure's order.", "The formation energy is relative to hcp Y (ferromagnetic in r²SCAN, unlike the real metal; the moments lower that metal by about 40 meV per Y atom), hcp Mg, Mn's fitted energy and O₂'s fitted energy.", "r²SCAN+U can choose the wrong magnetic order, or give one to a crystal that really has none."], "caution": "Some of these results are doubtful; see the notes after them.", "values": {"formation_energy_eV_per_atom": -2.964, "energy_above_hull_meV_per_atom": 77, "band_gap_eV": 0.0, "states_at_fermi_level_per_eV_per_atom": 0.1, "unenhanced_sommerfeld_coefficient_mJ_per_K2_per_mol_of_atoms": 0.23, "density_g_per_cm3": 3.73, "volume_Å3_per_atom": 9.64, "magnetic_order": "ferromagnetic", "kind_of_order_is_decided_in_this_method": false, "net_moment_μB_per_formula_unit": 4.59, "dimensions_of_bonding": 3, "is_polar": false, "nearest_neighbours_Å": {"Mg–O": 2.04, "Mn–O": 2.2, "Y–O": 2.2}, "neighbours": {"Y": "6 O (4 at 2.20 and 2 at 2.21 Å) [YO₆ octahedron]", "Mg1, Mg2, Mg3, Mg5, Mg6, Mg7 and Mg8": "6 O at 2.04 to 2.19 Å [MgO₆ octahedron, angles 86 to 98°]", "Mg4": "6 O (2 at 2.04, 2 at 2.06 and 2 at 2.15 Å) [MgO₆ octahedron]", "Mn": "6 O (2 at 2.20 and 4 at 2.22 Å) [MnO₆ octahedron]", "O1 and O4": "5 Mg at 2.04 to 2.19 Å and 1 Y at 2.20 to 2.21 Å", "O2 and O6": "5 Mg at 2.04 to 2.14 Å and 1 Mn at 2.20 to 2.22 Å", "O3, O5, O7 and O8": "6 Mg at 2.07 to 2.15 Å"}, "shortest_distances_of_other_pairs_Å": {"Mg–Mn": 2.92, "Mg–Mg": 2.93, "Y–Mg": 3.09}, "lowest_mixture_of_other_formulas": [{"formula": "MgO", "space_group": "Fm-3m", "share_of_atoms": 0.938, "formation_energy_eV_per_atom": -3.047, "structure_is_from": "the Materials Project"}, {"formula": "Y2O3", "space_group": "Ia-3", "share_of_atoms": 0.039, "formation_energy_eV_per_atom": -3.96, "structure_is_from": "the Materials Project"}, {"formula": "MnO", "space_group": "Fm-3m", "share_of_atoms": 0.016, "formation_energy_eV_per_atom": -1.97, "structure_is_from": "the Materials Project"}, {"formula": "Mn", "share_of_atoms": 0.008}], "energy_above_that_mixture_meV_per_atom": 77}, "structure": {"cell": {"a": 8.518, "c": 8.503}, "sites": [["Y", "1a", 0, 0, 0], ["Mg", "1b", 0, 0, 0.5], ["Mg", "1d", 0.5, 0.5, 0.5], ["Mg", "2e", 0, 0.5, 0.5], ["Mg", "2f", 0, 0.5, 0], ["Mg", "4j", 0.2573, 0.2573, 0], ["Mg", "4k", 0.2513, 0.2513, 0.5], ["Mg", "8s", 0.2568, 0, 0.2561], ["Mg", "8t", 0.2507, 0.5, 0.2509], ["Mn", "1c", 0.5, 0.5, 0], ["O", "2g", 0, 0, 0.2597], ["O", "2h", 0.5, 0.5, 0.259], ["O", "4i", 0, 0.5, 0.2534], ["O", "4l", 0.2584, 0, 0], ["O", "4m", 0.2508, 0, 0.5], ["O", "4n", 0.2394, 0.5, 0], ["O", "4o", 0.2489, 0.5, 0.5], ["O", "8r", 0.2496, 0.2496, 0.2497]], "relaxed_in": "r²SCAN+U (U = 1.7 eV on Mn)", "before_relaxation": {"source": "a calculated one from the Materials Project", "space_group": "P4/mmm", "cell": {"a": 8.632, "c": 8.626}, "sites": [["Y", "1a", 0, 0, 0], ["Mg", "1b", 0, 0, 0.5], ["Mg", "1d", 0.5, 0.5, 0.5], ["Mg", "2e", 0, 0.5, 0.5], ["Mg", "2f", 0, 0.5, 0], ["Mg", "4j", 0.2558, 0.2558, 0], ["Mg", "4k", 0.2511, 0.2511, 0.5], ["Mg", "8s", 0.2566, 0, 0.2565], ["Mg", "8t", 0.25, 0.5, 0.252], ["Mn", "1c", 0.5, 0.5, 0], ["O", "2g", 0, 0, 0.259], ["O", "2h", 0.5, 0.5, 0.2563], ["O", "4i", 0, 0.5, 0.2524], ["O", "4l", 0.2583, 0, 0], ["O", "4m", 0.2509, 0, 0.5], ["O", "4n", 0.2438, 0.5, 0], ["O", "4o", 0.2492, 0.5, 0.5], ["O", "8r", 0.2498, 0.2498, 0.2493]]}}, "notes_on_the_results": {"notes": ["Another state ties with parallel spins, which are shown by convention.", "Through its 6 O, Y shares edges with 12 Mg, and corners with 6 Mg. Through its 6 O, each Mg shares edges with 0 to 1 Y, 10 to 12 Mg and 0 to 1 Mn, and corners with 0 to 2 Y, 2 to 6 Mg (Mg–O–Mg 172 to 180°) and 0 to 2 Mn. Through its 6 O, Mn shares edges with 12 Mg, and corners with 6 Mg.", "No other structure of this formula was found to lie lower.", "The lowest calculated mixture of competing phases rests on the fitted energy of Mn, with which that metal's compounds are usually off by 0.1 eV for each of its atoms, and seldom by over 0.3. Alloys and other metal-rich compounds of Mn are left out in r²SCAN+U, and one of them might lower the mixture.", "The magnetic order is undecided, since the lowest states are too close to rank with confidence.", "Occupations of the d shells' natural orbitals, out of 1 for each spin, with U = 1.7 eV on Mn: Mn, majority 1.00 × 2, 0.99 × 3 and minority 0.41, 0.09, 0.08, 0.03 × 2.", "The electrons with a U may settle in several states, and this is the lowest that a search found in this cell.", "Its Fermi level lies about 0.9 eV above a gap of about 2.6 eV, with 1 electron between them for every 64 atoms.", "The crystal comes out as a metal with its U, which suits insulators: a U favours moments, and an order of charges or orbitals that would open a gap can be missed."]}, "run_times": {"relaxation_and_ground_state": ["The learned potential PET-OMat, first guess at the structure, which DFT may not use (64 atoms): 8 s on 4 vCPUs (Intel Xeon).", "r²SCAN+U single point, 18 runs (spin-polarised): from 15 s (64 atoms, 3×3×3 k-mesh, light settings) to 4.2 min (128 atoms, 144 k-points) on 16 vCPUs, summing to 18 min.", "r²SCAN+U search for the lowest filling of the orbitals, 2 runs (64 atoms, 4 k-points, spin-polarised, light settings): 52 s to 1.8 min each on 4 vCPUs (Intel Xeon).", "r²SCAN+U relaxation (64 atoms, 54 k-points, spin-polarised, 15 steps): 2.8 min on 16 vCPUs (Intel Xeon).", "r²SCAN+U single point with band energies (64 atoms, 288 k-points, bands at 58 k-points, spin-polarised): 2.2 min on 16 vCPUs (Intel Xeon).", "Together these used 6.3 vCPU-hours."]}}